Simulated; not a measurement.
{"formula": "Mg6Cu16Si7", "space_group": "Fm-3m", "property": "electron–phonon coupling and superconductivity", "method": {"name": "Harmonic phonons and their coupling to the electrons by linear response in r²SCAN, without spin–orbit coupling, and then the isotropic Eliashberg equations, with an assumed μ* of 0.13, the conventional value (arXiv:cond-mat/9604124), which we take at the phonons' root mean square energy", "program": "dft", "known_error": "In our tests on 39 superconductors it gave 0.3 to 5.5 times the measured transition temperature, and typically 1.3 times, on 20 its λ was typically 1.5 times the value inferred from experiment, and a few metals that hardly superconduct, or don't, got transitions of up to 12 K."}, "notes": ["The mesh of phonons stands for a supercell 12 Å wide. The electrons' smearing of 0.4 eV, with which the phonons were calculated, can hide a weak charge-density wave. For the sums over the Fermi surface, the phonons and their coupling were interpolated onto a much denser mesh.", "A transition temperature of zero means that none was found down to 0.1 K."], "structure": {"cell": {"a": 11.584}, "sites": [["Mg", "24e", 0.2965, 0, 0], ["Cu", "32f", 0.1201, 0.1201, 0.1201], ["Cu", "32f", 0.3319, 0.3319, 0.3319], ["Si", "4a", 0, 0, 0], ["Si", "24d", 0, 0.25, 0.25]], "relaxed_in": "r²SCAN", "starting_structure": "a measured one from the Crystallography Open Database"}, "values": {"electron_phonon_coupling_lambda": 0.22, "lambda_by_the_element_that_moves": {"Mg": 0.04, "Cu": 0.13, "Si": 0.05}, "three_lowest_branches_share_of_lambda_percent": 7, "most_strongly_coupled_share_of_the_zone_that_gives_half_of_lambda_percent": 47, "superconducting_temperature_K": 0.0, "superconducting_temperature_at_other_mu_star_K": {"0.10": 0, "0.16": 0}, "superconducting_temperature_anisotropic_K": 0.0, "sommerfeld_coefficient_with_phonon_enhancement_mJ_per_K2_per_mol_of_formula_units": 15, "states_of_both_spins_at_fermi_level_per_eV_per_atom": 0.18, "plasma_energy_eV": 4.5, "root_mean_square_fermi_speed_1e6_m_per_s": 0.75, "coupling_weighted_logarithmic_mean_phonon_energy_meV": 21, "coupling_weighted_root_mean_square_phonon_energy_meV": 26, "lambda_times_mean_square_phonon_energy_meV2": 140, "phonon_energy_below_which_half_of_lambda_lies_meV": 21, "highest_phonon_energy_meV": 51}, "ground_state": {"method": "r²SCAN", "program": "dft", "energy_above_hull_meV_per_atom": 0, "magnetic_order": "none"}, "notes_on_the_results": {"notes": ["With an eighth of the points on the mesh for the Fermi surface, λ comes out 4% lower. The full mesh's density of states is within 3% of the converged one. The phonons' own mesh wasn't refined. At q = (0.5, 0.5, 0.5) in the reciprocal axes of the cell that is given, where a distortion would double the primitive cell, the phonons are merely interpolated, so an instability there could be missed."]}, "run_times": {"this_property": ["r²SCAN single point, 2 runs (29 atoms): 11 s (3×3×3 k-mesh) and 29 s (6×6×6 k-mesh) on 4 vCPUs (AMD EPYC).", "r²SCAN relaxation (29 atoms, 5×5×5 k-mesh, 2 steps): 10 s on 16 vCPUs (AMD EPYC).", "r²SCAN DFPT electron–phonon coupling with its ground state, Boltzmann resistivity and Eliashberg equations (29 atoms, 108 k-points, 4-point q-mesh, 2,048-point fine k- and q-mesh): 6.2 h on 60 vCPUs (Intel Xeon).", "Together these used 371 vCPU-hours."]}}